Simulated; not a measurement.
{"formula": "CsRb2LiBr4", "space_group": "Cmcm", "property": "refractive index and optical absorption", "method": {"name": "r²SCAN+rVV10 by independent particles, moved to HSE06's gap, without excitons, local fields, phonons or spin–orbit coupling", "program": "dft", "known_error": "In our tests on 54 crystals with direct gaps over 1.2 eV, it missed the refractive index measured below the gap by 3% on average, while Abbe numbers were about a quarter too high, and absorption near the edge was often only half the measured."}, "notes": ["The onsets rest on HSE06's gap, which is too narrow in such halides, and leave out excitons, which lower a real edge and so take back part of that error. In our tests on five, that gap lay from 1.5 eV under the measured edge of absorption to 0.3 above it.", "The remaining notes are on the crystal's structure and ground state.", "The gap of a halide in r²SCAN+rVV10 is typically 25 to 35% too narrow, by our tests."], "caution": "Some of these results are doubtful; see the notes after them.", "values": {"refractive_index_at_long_wavelengths": 1.62, "electronic_permittivity": 2.62, "refractive_index_at_589_nm": 1.64, "birefringence_at_long_wavelengths": 0.004, "birefringence_at_589_nm": 0.004, "abbe_number": 38, "onset_of_direct_absorption_at_1_per_μm_eV": 5.52, "onset_above_band_gap_eV": 0.12, "onset_of_direct_absorption_at_10_per_μm_eV": 6.36, "direct_absorption_at_589_nm_per_μm": 0, "efficiency_of_an_ideal_solar_cell_0.5_μm_thick_by_direct_absorption_percent": 0.0}, "structure": {"cell": {"a": 4.648, "b": 15.834, "c": 16.524}, "sites": [["Cs", "4c", 0, 0.0976, 0.25], ["Rb", "8f", 0, 0.3624, 0.0506], ["Li", "4c", 0, 0.8268, 0.25], ["Br", "4a", 0, 0, 0], ["Br", "4c", 0, 0.4125, 0.25], ["Br", "8f", 0, 0.2708, 0.632]], "relaxed_in": "r²SCAN+rVV10", "starting_structure": "a calculated one from the Alexandria database"}, "ground_state": {"method": "r²SCAN+rVV10", "program": "dft", "energy_above_hull_meV_per_atom": 34, "magnetic_order": "none"}, "notes_on_the_results": {"notes": ["Every transition is moved up by 0.65 eV, which makes the least direct gap 5.40 eV, as in HSE06. That is also its band gap.", "The transition across r²SCAN+rVV10's least direct gap, at Γ, is allowed: its Kane energy 2|p|²/m is 1.06 eV, as a mean over polarisations (3.2 along a, 0.00 along b and 0.00 along c). That is summed over the 2 transitions within about 0.03 eV of the lowest. Another strong transition lies only 0.13 eV higher, and isn't counted.", "Some polarisation reaches 1 per μm at 5.43 eV, and at 5.55 eV all of them do, a spread of 0.12 eV. By axis, it is first reached at 5.43 eV along a, 5.55 eV along b and 5.53 eV along c.", "Up to 12 eV, the mean ε₂, smoothed by 0.1 eV, has peaks of 3.9 at 7.8 eV and 3.3 at 10.4 eV.", "Spin–orbit coupling, which is left out, narrows the least direct gap by 0.14 eV, and may move the onsets by as much."]}, "run_times": {"this_property": ["HSE06 single point with band energies (16 atoms, 12 k-points, bands at 3 k-points): 14 s on 16 vCPUs (Intel Xeon).", "r²SCAN+rVV10 single point with independent-particle optics (16 atoms, 40 k-points, 20-point k-mesh for the optics, 160 bands, k·p interpolation between the k-points): 53 s on 4 vCPUs (AMD EPYC).", "r²SCAN+rVV10 single point with independent-particle optics (16 atoms, 40 k-points, 1 k-point for the optics, 54 empty bands): 78 s on 4 vCPUs (Intel Xeon).", "Together these used 12 vCPU-minutes."]}}